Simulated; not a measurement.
{"material": "amorphous SiO₂/largely crystalline HfO₂ with an oxide layer of 75% Li and 25% Ta", "family": "dipole layers between amorphous silica and largely crystalline hafnia", "design": {"dopant": "Ta", "codopant": "Li", "share": 75}, "added_cations_1e14_per_cm2": {"Li": 5.44, "Ta": 1.81}, "method": "Learned potentials made this structure. NEP89 quenched the two films, and PET-MAD relaxed them, and then, with every mass set to 25 u, melted the middle of the stack at 5000 K, held it at 3200 K for 4.5 ps, cooled it to 1400 K in 9 ps and then to 100 K, and relaxed it. r²SCAN at 500 eV (PAW, Γ point, dipole correction) then relaxed it for up to 12 steps, towards 0.12 eV/Å. Atoms tagged 0 stayed where the potentials put them, and those tagged 2 moved as one body. The undoped stacks' and crystalline oxides' values were calculated beforehand in the DFT code, with the same PAW files. A threshold shift is the vacuum step of a blank, which is the same stack with a layer of HfO₂, less this stack's.", "check_against_measurements": "This method missed its check: for six elements, differences between mean shifts were 0.32 V off, where 0.25 was allowed and predicting no change gives 0.44. That supports a large change's direction, and not its size. The other quantities are unchecked. No measured shift was compared for Li.", "limits": "There is no silicon channel, gate metal or fixed charge, and the layer was put at the interface by hand. The potentials have no explicit long-range electrostatics. PET-MAD's energies favour large dipoles more than r²SCAN's do, so it probably exaggerates differences between layers. The slab's free faces can set its gap. The melt's height is fixed by an assumed volume for each oxide, which the added thickness mostly repeats.", "note": "This is one small glass. Its step scatters from glass to glass by 0.6 to 1.2 V, depending on the layer, so only the mean of many is a prediction. A state's shares are as the DFT code divides it among the atoms, and another division would give other shares.", "zero_of_the_shifts": "The blank only adds HfO₂ to HfO₂, which should shift nothing, yet its vacuum step lies 0.26 ± 0.05 V from that of the stack with no layer, for an unknown cause. So the zero of these shifts is unsure by about that much, and those from the blank were mostly more negative than the measured ones.", "threshold_shift_of_all_cells_V": {"mean": -0.899, "standard_error": 0.077, "cells": 127, "mean_from_the_stack_with_no_layer": -0.644}, "r2SCAN": {"vacuum_step_hafnia_less_silica_eV": -0.265, "slab_gap_eV": 4.279, "highest_filled_state_shares": {"O": 0.95, "Si": 0.01, "Hf": 0.03, "Li": 0.0, "Ta": 0.0}, "lowest_empty_state_shares": {"O": 0.38, "Si": 0.01, "Hf": 0.47, "Li": 0.01, "Ta": 0.13}, "threshold_shift_V": -1.024, "largest_force_left_eV_per_angstrom": 0.104, "dopants": {"Li": {"effective_coordination_number": 2.81, "oxygen_bond_angstrom": 1.933, "share_of_its_oxygens_on_Si": 0.56, "share_of_its_oxygens_on_Hf": 0.67}, "Ta": {"effective_coordination_number": 5.13, "oxygen_bond_angstrom": 1.928, "share_of_its_oxygens_on_Si": 0.64, "share_of_its_oxygens_on_Hf": 0.36}}, "Si_O_Si_bridges": 39, "oxygens_on_one_Si": 18, "O_O_bonds": 0}, "structure_from_the_learned_potentials": {"cell_angstrom": [10.5, 10.5, 28.0], "elements": "O O O Si O Si Si Si Si O O O Si O O Si O O Si O Si O O Si O Si O Si O Si O O O O O Si O O Si O Si O O O O O O Si O O O O O O O Si O Si Si Si Si O Si O O O O O Si O O O O Hf O Hf Hf O O O O O O O O O Hf Hf O O O Hf O Hf O O O O Hf O Hf O O O Hf O Hf Hf O O O O Hf Hf Hf O Hf Hf O Hf O O O Hf Hf Hf O O O Hf O Hf O O O O O O O O Hf O O O O Li O O Li O Li Ta O O Ta Li O Li Li O", "tags": "1010011110010111110000110000100011111101010100100001000111101011010101002212212212222111212111222221221121112122122111121111221212211121211112221111111111111111", "positions_angstrom": [[2.783, 5.315, 10.202], [8.64, 5.703, 7.578], [1.825, 9.672, 9.201], [5.654, 4.928, 6.768], [6.681, 10.021, 8.877], [5.381, 0.44, 8.813], [8.977, 4.868, 13.788], [3.4, 6.453, 11.213], [1.569, 4.798, 9.282], [6.353, 4.644, 8.214], [8.553, 8.902, 7.459], [9.075, 6.436, 13.886], [1.719, 0.686, 8.559], [9.752, 6.343, 10.782], [6.107, 6.864, 13.6], [8.741, 0.562, 11.386], [8.434, 4.24, 9.914], [8.756, 10.484, 12.894], [2.967, 1.622, 5.99], [2.766, 3.223, 5.678], [8.082, 9.222, 8.957], [2.188, 3.916, 8.047], [7.812, 7.702, 9.501], [0.969, 1.56, 11.457], [8.873, 7.211, 5.43], [7.969, 4.474, 8.424], [9.904, 9.843, 5.418], [2.728, 4.519, 6.632], [6.796, 0.25, 16.932], [0.227, 0.651, 5.96], [0.451, 7.987, 6.8], [4.494, 1.259, 5.496], [7.646, 8.558, 15.298], [9.055, 10.012, 10.048], [8.251, 8.26, 11.932], [3.128, 8.696, 9.08], [1.616, 1.598, 9.901], [1.98, 9.702, 16.158], [8.563, 2.838, 6.037], [1.518, 2.588, 12.588], [8.208, 5.837, 6.007], [9.859, 1.728, 11.203], [2.876, 1.287, 7.584], [5.278, 0.914, 12.578], [8.455, 3.114, 7.65], [5.592, 3.574, 5.902], [2.804, 6.43, 12.707], [9.53, 8.482, 6.246], [0.432, 0.506, 7.575], [6.58, 5.996, 5.96], [1.726, 0.815, 5.297], [3.275, 7.922, 10.496], [4.114, 5.325, 6.894], [0.811, 6.047, 8.586], [7.326, 1.817, 5.621], [8.28, 7.073, 10.918], [4.974, 1.342, 10.086], [5.866, 1.807, 11.39], [3.27, 5.796, 14.176], [1.43, 6.865, 7.334], [9.667, 4.71, 10.875], [1.761, 5.754, 6.183], [6.904, 1.647, 16.158], [0.495, 4.066, 10.208], [8.563, 4.352, 5.351], [4.908, 5.931, 11.226], [5.712, 1.647, 7.735], [4.283, 9.725, 8.616], [5.797, 2.002, 6.164], [7.359, 1.316, 11.044], [2.737, 7.598, 7.964], [9.898, 2.016, 5.656], [8.153, 2.982, 20.889], [9.627, 9.98, 22.274], [9.564, 4.233, 12.405], [9.629, 2.981, 22.274], [1.79, 8.23, 21.171], [6.793, 8.262, 19.069], [0.423, 4.729, 22.641], [2.903, 6.48, 20.886], [3.019, 1.385, 15.014], [5.624, 6.482, 20.692], [8.482, 1.232, 22.702], [3.231, 4.731, 22.7], [8.151, 6.484, 20.89], [4.944, 7.785, 17.364], [1.134, 3.034, 14.593], [1.402, 10.154, 14.055], [0.422, 8.231, 22.644], [7.392, 5.844, 11.456], [5.623, 9.981, 20.693], [5.814, 9.983, 18.482], [4.525, 5.007, 18.368], [0.629, 6.403, 18.488], [0.376, 2.98, 20.686], [5.671, 1.23, 22.649], [2.905, 2.981, 20.886], [8.482, 8.233, 22.703], [4.377, 2.98, 22.276], [1.389, 2.777, 16.703], [7.04, 1.232, 21.178], [3.23, 1.232, 22.699], [0.266, 8.626, 14.129], [9.817, 4.135, 14.999], [7.042, 4.732, 21.176], [4.57, 4.793, 13.894], [6.014, 6.356, 18.461], [8.373, 4.209, 16.777], [0.374, 9.98, 20.687], [7.031, 4.671, 19.042], [0.374, 6.481, 20.687], [8.483, 4.733, 22.701], [5.969, 7.582, 15.451], [7.038, 8.232, 21.179], [1.792, 4.729, 21.171], [1.584, 8.232, 18.864], [2.972, 8.168, 16.983], [2.672, 1.039, 17.093], [7.394, 4.389, 13.925], [4.374, 9.98, 22.277], [9.581, 5.653, 17.58], [0.323, 1.209, 14.644], [9.173, 2.994, 18.089], [5.461, 3.194, 18.653], [1.791, 1.231, 21.17], [9.627, 6.481, 22.274], [5.083, 9.442, 15.22], [5.671, 4.73, 22.646], [3.853, 10.055, 17.952], [4.374, 6.479, 22.276], [5.626, 2.98, 20.692], [8.864, 8.439, 13.794], [6.507, 3.127, 16.917], [8.326, 2.184, 15.686], [3.229, 8.231, 22.698], [3.228, 9.749, 13.37], [0.422, 1.232, 22.642], [6.405, 1.302, 19.161], [6.832, 5.975, 16.611], [1.446, 1.165, 18.84], [0.519, 2.944, 18.522], [2.902, 9.981, 20.886], [8.151, 9.982, 20.89], [5.67, 8.231, 22.651], [3.729, 6.999, 15.186], [0.568, 9.3, 10.713], [2.173, 4.757, 14.712], [5.766, 1.691, 15.007], [9.036, 1.238, 14.298], [1.963, 6.459, 17.069], [2.907, 4.776, 17.419], [6.074, 5.233, 12.684], [3.947, 2.343, 17.75], [5.768, 3.41, 11.608], [4.485, 0.348, 14.198], [5.56, 3.581, 15.057], [1.506, 4.663, 19.021], [5.048, 4.378, 10.067], [0.729, 9.894, 18.914], [1.089, 0.032, 12.002]]}, "structure_after_r2SCAN": {"cell_angstrom": [10.5, 10.5, 28.0], "elements": "O O O Si O Si Si Si Si O O O Si O O Si O O Si O Si O O Si O Si O Si O Si O O O O O Si O O Si O Si O O O O O O Si O O O O O O O Si O Si Si Si Si O Si O O O O O Si O O O O Hf O Hf Hf O O O O O O O O O Hf Hf O O O Hf O Hf O O O O Hf O Hf O O O Hf O Hf Hf O O O O Hf Hf Hf O Hf Hf O Hf O O O Hf Hf Hf O O O Hf O Hf O O O O O O O O Hf O O O O Li O O Li O Li Ta O O Ta Li O Li Li O", "tags": "1010011110010111110000110000100011111101010100100001000111101011010101002212212212222111212111222221221121112122122111121111221212211121211112221111111111111111", "positions_angstrom": [[2.813, 5.326, 10.174], [8.64, 5.703, 7.578], [1.837, 9.676, 9.206], [5.654, 4.928, 6.768], [6.681, 10.021, 8.877], [5.384, 0.446, 8.816], [9.056, 5.008, 13.745], [3.42, 6.456, 11.202], [1.585, 4.808, 9.277], [6.353, 4.644, 8.214], [8.553, 8.902, 7.459], [9.165, 6.572, 13.795], [1.719, 0.686, 8.559], [9.713, 6.385, 10.759], [6.072, 6.907, 13.567], [8.743, 0.628, 11.293], [8.446, 4.25, 9.909], [8.709, 10.559, 12.8], [2.967, 1.622, 5.99], [2.766, 3.223, 5.678], [8.082, 9.222, 8.957], [2.188, 3.916, 8.047], [7.785, 7.707, 9.492], [0.934, 1.599, 11.393], [8.873, 7.211, 5.43], [7.969, 4.474, 8.424], [9.904, 9.843, 5.418], [2.728, 4.519, 6.632], [6.666, 0.442, 16.778], [0.227, 0.651, 5.96], [0.451, 7.987, 6.8], [4.494, 1.259, 5.496], [7.547, 8.667, 15.228], [9.077, 10.027, 10.01], [8.163, 8.302, 11.899], [3.14, 8.701, 9.073], [1.613, 1.628, 9.865], [1.919, 9.883, 16.062], [8.563, 2.838, 6.037], [1.538, 2.608, 12.506], [8.208, 5.837, 6.007], [9.837, 1.818, 11.115], [2.876, 1.287, 7.584], [5.446, 0.778, 12.536], [8.455, 3.114, 7.65], [5.592, 3.574, 5.902], [2.741, 6.443, 12.665], [9.53, 8.482, 6.246], [0.432, 0.506, 7.575], [6.58, 5.996, 5.96], [1.726, 0.815, 5.297], [3.326, 7.919, 10.477], [4.114, 5.325, 6.894], [0.811, 6.047, 8.586], [7.326, 1.817, 5.621], [8.223, 7.081, 10.924], [4.954, 1.345, 10.088], [5.892, 1.788, 11.371], [3.225, 5.876, 14.151], [1.43, 6.865, 7.334], [9.672, 4.754, 10.853], [1.761, 5.754, 6.183], [6.752, 1.84, 15.989], [0.508, 4.104, 10.213], [8.563, 4.352, 5.351], [4.907, 5.896, 11.277], [5.712, 1.647, 7.735], [4.287, 9.732, 8.592], [5.797, 2.002, 6.164], [7.376, 1.384, 10.898], [2.737, 7.598, 7.964], [9.898, 2.016, 5.656], [8.015, 3.138, 20.755], [9.489, 10.138, 22.139], [9.616, 4.295, 12.393], [9.49, 3.138, 22.139], [1.651, 8.387, 21.036], [6.713, 8.422, 18.934], [0.285, 4.886, 22.507], [2.764, 6.637, 20.752], [2.892, 1.555, 14.886], [5.486, 6.639, 20.558], [8.344, 1.389, 22.568], [3.092, 4.888, 22.566], [8.013, 6.641, 20.756], [4.819, 7.959, 17.29], [1.116, 3.091, 14.512], [1.298, 10.293, 13.996], [0.284, 8.388, 22.51], [7.368, 5.835, 11.472], [5.484, 10.138, 20.558], [5.726, 10.143, 18.344], [4.394, 5.162, 18.237], [0.469, 6.564, 18.337], [0.238, 3.137, 20.551], [5.533, 1.387, 22.515], [2.767, 3.138, 20.751], [8.344, 8.39, 22.568], [4.238, 3.136, 22.142], [1.285, 2.874, 16.611], [6.902, 1.389, 21.043], [3.091, 1.388, 22.565], [0.171, 8.777, 14.168], [9.849, 4.26, 14.965], [6.903, 4.889, 21.042], [4.526, 4.858, 13.916], [5.885, 6.516, 18.364], [8.25, 4.36, 16.551], [0.235, 10.136, 20.552], [6.877, 4.817, 18.931], [0.236, 6.638, 20.553], [8.345, 4.89, 22.567], [5.867, 7.691, 15.379], [6.9, 8.389, 21.045], [1.654, 4.886, 21.036], [1.486, 8.402, 18.724], [2.841, 8.336, 16.941], [2.585, 1.203, 17.009], [7.486, 4.565, 13.977], [4.235, 10.137, 22.142], [9.449, 5.792, 17.427], [0.187, 1.341, 14.539], [9.05, 3.127, 17.86], [5.36, 3.359, 18.518], [1.652, 1.388, 21.036], [9.489, 6.638, 22.139], [4.966, 9.57, 15.129], [5.533, 4.887, 22.512], [3.76, 10.25, 17.884], [4.236, 6.636, 22.142], [5.488, 3.137, 20.558], [8.79, 8.554, 13.748], [6.423, 3.291, 16.804], [8.155, 2.34, 15.441], [3.091, 8.388, 22.564], [3.113, 9.922, 13.242], [0.284, 1.389, 22.507], [6.279, 1.463, 19.024], [6.713, 6.139, 16.522], [1.362, 1.342, 18.739], [0.364, 3.102, 18.393], [2.763, 10.138, 20.752], [8.013, 10.139, 20.755], [5.532, 8.388, 22.517], [3.66, 7.116, 15.11], [0.49, 9.302, 10.663], [2.185, 4.809, 14.748], [5.53, 1.885, 14.923], [8.923, 1.353, 14.156], [1.82, 6.632, 16.942], [2.746, 4.968, 17.322], [6.078, 5.22, 12.77], [3.924, 2.567, 17.386], [5.755, 3.369, 11.679], [4.409, 0.449, 14.082], [4.576, 3.416, 15.392], [1.352, 4.824, 18.871], [4.973, 4.342, 10.174], [0.591, 10.066, 18.779], [0.962, 0.063, 11.924]]}, "run_times": ["melt and quench of 2 cells with the learned potential PET-MAD, 64 runs (160 atoms): 2,686 to 5,239 s each on 4 vCPUs (AMD EPYC, Intel Xeon).", "r²SCAN relaxation, 127 runs (160 atoms): 99 to 911 s each on 16 vCPUs (AMD EPYC, Intel Xeon).", "HSE06 single point, 3 runs (160 atoms): 622 to 738 s each on 16 vCPUs (Intel Xeon)."]}